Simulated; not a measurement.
{"material": "amorphous SiO₂/largely crystalline HfO₂ with an oxide layer of Ac, at 10.9×10¹⁴ cations/cm²", "family": "thinner and thicker dipole layers between amorphous silica and largely crystalline hafnia", "design": {"dopant": "Ac", "codopant": null, "share": 50, "cations": 12}, "added_cations_1e14_per_cm2": {"Ac": 10.88}, "method": "Learned potentials made this structure. NEP89 quenched the two films, and PET-MAD relaxed them, and then, with every mass set to 25 u, melted the middle of the stack at 5000 K, held it at 3200 K for 4.5 ps, cooled it to 1400 K in 9 ps and then to 100 K, and relaxed it. r²SCAN at 500 eV (PAW, Γ point, dipole correction) then relaxed it for up to 12 steps, towards 0.12 eV/Å. Atoms tagged 0 stayed where the potentials put them, and those tagged 2 moved as one body. The undoped stacks' and crystalline oxides' values were calculated beforehand in the DFT code, with the same PAW files. A threshold shift is the vacuum step of a blank, which is the same stack with a layer of HfO₂, less this stack's. The blank's layer has as many cations as this one. What HSE06 adds to the blank is taken from a blank with eight. No cell was tested for whether bonds still join the silica to the hafnia.", "check_against_measurements": "At this dose the method failed its check. With La, Al and Y, mean shifts from the blank were 0.37 V off, where predicting no shift gives 0.29, though the three came out in the measured order. From the stack with no layer, which wasn't the check's zero, they were 0.20 V off. The measured values were interpolated or scaled from other doses, and the other elements and quantities are unchecked at this one. No measured shift was compared for Ac.", "limits": "There is no silicon channel, gate metal or fixed charge, and the layer was put at the interface by hand. The potentials have no explicit long-range electrostatics. PET-MAD's energies favour large dipoles more than r²SCAN's do, so it probably exaggerates differences between layers. The slab's free faces can set its gap. The melt's height is fixed by an assumed volume for each oxide, which the added thickness mostly repeats.", "note": "This is one small glass. Its step scatters from glass to glass by 0.6 to 1.2 V, depending on the layer, so only the mean of many is a prediction. A state's shares are as the DFT code divides it among the atoms, and another division would give other shares.", "zero_of_the_shifts": "The blank only adds HfO₂ to HfO₂, which should shift nothing, yet its vacuum step lies 0.41 ± 0.05 V from that of the stack with no layer, for an unknown cause. So the zero of these shifts is unsure by about that much, and those from the blank were mostly more negative than the measured ones.", "threshold_shift_of_all_cells_V": {"mean": -0.761, "standard_error": 0.081, "cells": 127, "mean_from_the_stack_with_no_layer": -0.349}, "r2SCAN": {"vacuum_step_hafnia_less_silica_eV": -0.086, "slab_gap_eV": 3.326, "highest_filled_state_shares": {"O": 0.94, "Si": 0.0, "Hf": 0.01, "Ac": 0.04}, "lowest_empty_state_shares": {"O": 0.66, "Si": 0.05, "Hf": 0.02, "Ac": 0.28}, "threshold_shift_V": -1.69, "largest_force_left_eV_per_angstrom": 0.107, "dopants": {"Ac": {"effective_coordination_number": 5.42, "oxygen_bond_angstrom": 2.517, "share_of_its_oxygens_on_Si": 0.42, "share_of_its_oxygens_on_Hf": 0.58}}, "Si_O_Si_bridges": 40, "oxygens_on_one_Si": 16, "O_O_bonds": 0}, "structure_from_the_learned_potentials": {"cell_angstrom": [10.5, 10.5, 31.0], "elements": "O Si O Si O O O O O O Si O Si O O O O Si O Si O O O Si O O Si O O O O Si Si Si O O Si O Si O O O O O O O Si Si Si O Si O Si Si O Si O O O O Si O Si Si O O O O O O Si O O Hf O O O O O O O Hf O O Hf O O Hf Hf Hf Hf O O O O O Hf O O O O O Hf O Hf Hf Hf O Hf O Hf Hf O O O Hf O Hf Hf O O O O Hf O O O O O O Hf O O Hf O O Hf O O Hf Hf O O O Ac O Ac O Ac Ac O O Ac O O O O Ac O O Ac O O O Ac Ac Ac Ac O O O Ac O O", "tags": "100011000101101101011011100110011111000111001110001001111000010000000100112112122211122211122211212112212121122112112112212212222112221121122211111111111111111111111111111111", "positions_angstrom": [[1.288, 3.22, 10.007], [8.499, 0.38, 6.227], [6.005, 5.307, 7.82], [9.253, 5.872, 6.762], [6.807, 2.606, 12.285], [3.491, 7.596, 15.8], [2.183, 1.842, 8.008], [8.112, 10.235, 7.671], [0.698, 2.908, 6.088], [7.796, 3.181, 16.56], [9.8, 2.844, 6.935], [9.905, 6.27, 10.504], [1.035, 1.903, 9.104], [5.594, 0.103, 7.201], [2.82, 5.311, 11.148], [10.251, 9.472, 14.482], [1.512, 9.627, 7.677], [6.338, 9.248, 12.894], [10.091, 1.973, 8.271], [8.943, 7.256, 9.619], [4.373, 4.13, 9.567], [7.318, 10.379, 5.215], [6.63, 0.825, 9.678], [4.364, 5.359, 10.671], [9.746, 6.531, 13.244], [7.854, 5.862, 5.93], [1.434, 7.113, 5.913], [3.273, 10.464, 11.099], [2.352, 8.547, 9.696], [1.994, 0.681, 5.648], [9.397, 4.352, 7.301], [1.913, 9.798, 10.676], [0.535, 10.302, 13.354], [1.832, 4.005, 11.333], [7.718, 5.391, 15.043], [5.811, 8.602, 11.505], [5.011, 2.874, 6.013], [5.503, 6.865, 5.712], [4.252, 7.87, 5.72], [7.409, 6.883, 10.13], [6.225, 8.868, 8.932], [0.953, 0.532, 9.988], [9.069, 6.907, 8.026], [4.816, 9.271, 5.004], [9.217, 8.789, 9.952], [4.794, 6.768, 10.034], [6.948, 4.008, 11.495], [2.5, 8.381, 8.068], [2.096, 2.129, 6.404], [8.59, 2.023, 6.205], [6.078, 7.801, 10.119], [5.71, 4.23, 5.431], [5.738, 3.947, 8.696], [9.702, 5.604, 11.978], [6.859, 3.697, 9.86], [8.63, 4.142, 15.502], [0.478, 4.504, 12.117], [1.685, 7.072, 7.533], [0.053, 6.23, 5.795], [9.991, 10.393, 5.921], [1.025, 9.971, 6.147], [5.51, 4.882, 11.791], [6.66, 10.376, 8.383], [6.28, 5.552, 6.219], [3.852, 8.416, 7.187], [5.303, 1.534, 5.13], [3.381, 3.003, 5.978], [5.571, 2.79, 7.557], [1.128, 8.597, 5.318], [2.616, 2.972, 12.286], [5.718, 0.02, 5.578], [2.946, 6.941, 5.227], [5.209, 0.409, 16.915], [6.473, 9.479, 17.716], [6.516, 9.205, 24.176], [6.276, 5.481, 20.058], [3.835, 5.929, 18.868], [6.513, 3.958, 24.177], [8.059, 8.563, 18.74], [8.266, 3.632, 25.988], [8.266, 8.884, 25.989], [4.764, 5.073, 24.471], [5.036, 5.223, 22.371], [1.226, 10.042, 22.285], [10.069, 0.86, 21.789], [10.014, 9.206, 24.172], [1.272, 1.19, 25.936], [8.264, 10.321, 24.463], [9.982, 4.146, 21.722], [8.247, 3.697, 18.509], [9.522, 6.767, 19.022], [10.018, 1.232, 23.981], [4.766, 1.19, 25.935], [3.012, 3.96, 24.178], [0.828, 5.735, 18.3], [3.145, 7.798, 21.227], [4.766, 10.32, 24.464], [8.526, 7.228, 20.891], [1.263, 3.63, 25.996], [10.231, 7.934, 17.455], [1.915, 9.95, 17.14], [6.515, 6.483, 23.986], [3.014, 7.736, 25.567], [3.133, 0.063, 20.131], [3.014, 2.483, 25.563], [5.732, 6.32, 18.358], [10.015, 2.486, 25.564], [5.346, 4.89, 16.988], [4.571, 9.226, 20.631], [1.26, 8.883, 25.99], [1.265, 5.071, 24.47], [1.375, 7.761, 21.965], [8.041, 5.689, 18.058], [3.017, 1.236, 23.975], [9.628, 10.357, 20.125], [2.887, 1.191, 21.74], [4.76, 3.63, 25.991], [7.905, 9.135, 20.691], [1.005, 3.829, 17.771], [10.018, 3.955, 24.177], [8.258, 1.193, 25.933], [8.898, 2.468, 21.445], [1.271, 6.443, 25.939], [1.263, 10.322, 24.462], [7.994, 10.199, 16.474], [3.019, 6.486, 23.983], [3.013, 9.211, 24.181], [10.014, 6.482, 23.986], [8.266, 6.442, 25.941], [9.601, 4.703, 19.892], [6.721, 6.254, 21.821], [6.513, 1.233, 23.977], [4.766, 8.88, 25.989], [6.516, 7.734, 25.568], [6.347, 10.314, 19.849], [8.267, 10.407, 22.312], [10.015, 7.738, 25.565], [1.052, 2.361, 21.704], [4.126, 2.611, 21.196], [6.513, 2.485, 25.561], [8.267, 5.072, 24.468], [4.765, 6.44, 25.945], [4.913, 8.361, 18.762], [4.634, 0.057, 22.265], [5.314, 6.229, 14.997], [2.216, 3.134, 16.301], [2.312, 7.643, 18.025], [8.305, 4.743, 11.876], [7.692, 1.147, 14.516], [0.96, 2.904, 14.257], [8.992, 3.098, 14.296], [6.667, 2.794, 19.198], [3.486, 9.94, 15.428], [6.342, 7.663, 16.756], [2.462, 3.324, 19.015], [10.123, 4.502, 16.076], [1.83, 0.551, 14.018], [8.89, 0.394, 10.7], [6.516, 8.14, 14.039], [0.992, 9.44, 11.99], [4.485, 2.726, 17.905], [6.174, 8.183, 21.461], [8.262, 4.967, 22.373], [9.964, 2.556, 18.169], [3.232, 4.878, 20.907], [4.728, 1.56, 11.467], [8.942, 7.568, 15.239], [6.442, 1.97, 21.579], [0.604, 7.692, 20.24], [5.35, 10.488, 13.376], [1.098, 5.497, 22.17], [10.182, 10.406, 17.747], [10.064, 1.036, 12.867], [7.744, 10.023, 12.637]]}, "structure_after_r2SCAN": {"cell_angstrom": [10.5, 10.5, 31.0], "elements": "O Si O Si O O O O O O Si O Si O O O O Si O Si O O O Si O O Si O O O O Si Si Si O O Si O Si O O O O O O O Si Si Si O Si O Si Si O Si O O O O Si O Si Si O O O O O O Si O O Hf O O O O O O O Hf O O Hf O O Hf Hf Hf Hf O O O O O Hf O O O O O Hf O Hf Hf Hf O Hf O Hf Hf O O O Hf O Hf Hf O O O O Hf O O O O O O Hf O O Hf O O Hf O O Hf Hf O O O Ac O Ac O Ac Ac O O Ac O O O O Ac O O Ac O O O Ac Ac Ac Ac O O O Ac O O", "tags": "100011000101101101011011100110011111000111001110001001111000010000000100112112122211122211122211212112212121122112112112212212222112221121122211111111111111111111111111111111", "positions_angstrom": [[1.284, 3.255, 9.964], [8.499, 0.38, 6.227], [6.005, 5.307, 7.82], [9.253, 5.872, 6.762], [6.877, 2.644, 12.236], [3.725, 7.303, 15.645], [2.183, 1.842, 8.008], [8.112, 10.235, 7.671], [0.698, 2.908, 6.088], [8.002, 2.928, 16.372], [9.8, 2.844, 6.935], [9.969, 6.259, 10.437], [1.042, 1.907, 9.111], [5.594, 0.103, 7.201], [2.836, 5.384, 11.066], [10.306, 9.505, 14.509], [1.512, 9.627, 7.677], [6.396, 9.21, 12.832], [10.091, 1.973, 8.271], [8.998, 7.279, 9.619], [4.381, 4.118, 9.56], [7.318, 10.379, 5.215], [6.635, 0.834, 9.657], [4.394, 5.374, 10.638], [9.818, 6.611, 13.147], [7.854, 5.862, 5.93], [1.434, 7.113, 5.913], [3.317, 10.472, 10.992], [2.367, 8.524, 9.676], [1.994, 0.681, 5.648], [9.397, 4.352, 7.301], [1.949, 9.781, 10.665], [0.65, 10.224, 13.34], [1.874, 4.058, 11.27], [7.921, 5.206, 14.901], [5.78, 8.636, 11.441], [5.011, 2.874, 6.013], [5.503, 6.865, 5.712], [4.252, 7.87, 5.72], [7.46, 6.942, 10.143], [6.234, 8.856, 8.875], [0.985, 0.537, 9.983], [9.069, 6.907, 8.026], [4.816, 9.271, 5.004], [9.318, 8.808, 9.873], [4.843, 6.762, 9.968], [7.011, 4.038, 11.459], [2.5, 8.381, 8.068], [2.096, 2.129, 6.404], [8.59, 2.023, 6.205], [6.104, 7.816, 10.088], [5.71, 4.23, 5.431], [5.738, 3.947, 8.696], [9.771, 5.631, 11.93], [6.894, 3.743, 9.816], [8.823, 3.952, 15.35], [0.542, 4.525, 12.088], [1.685, 7.072, 7.533], [0.053, 6.23, 5.795], [9.991, 10.393, 5.921], [1.025, 9.971, 6.147], [5.554, 4.917, 11.755], [6.66, 10.376, 8.383], [6.28, 5.552, 6.219], [3.852, 8.416, 7.187], [5.303, 1.534, 5.13], [3.381, 3.003, 5.978], [5.571, 2.79, 7.557], [1.128, 8.597, 5.318], [2.742, 3.047, 12.171], [5.718, 0.02, 5.578], [2.946, 6.941, 5.227], [5.512, 0.119, 16.768], [6.718, 9.187, 17.635], [6.898, 8.813, 24.023], [6.573, 5.176, 19.898], [4.175, 5.491, 18.64], [6.895, 3.566, 24.024], [8.325, 8.178, 18.619], [8.648, 3.24, 25.835], [8.648, 8.492, 25.836], [5.146, 4.681, 24.318], [5.447, 4.775, 22.245], [1.57, 9.614, 22.149], [10.427, 0.461, 21.632], [10.396, 8.814, 24.02], [1.654, 0.798, 25.783], [8.646, 9.929, 24.31], [10.34, 3.762, 21.528], [8.539, 3.364, 18.308], [9.831, 6.437, 18.859], [10.4, 0.84, 23.829], [5.148, 0.798, 25.782], [3.394, 3.567, 24.025], [1.114, 5.431, 18.202], [3.456, 7.378, 21.05], [5.148, 9.928, 24.311], [8.868, 6.856, 20.77], [1.645, 3.238, 25.843], [10.509, 7.611, 17.314], [2.239, 9.625, 17.02], [6.897, 6.09, 23.833], [3.396, 7.344, 25.414], [3.459, -0.378, 20.01], [3.396, 2.091, 25.41], [6.065, 5.991, 18.154], [10.397, 2.094, 25.411], [5.676, 4.588, 16.756], [4.909, 8.816, 20.53], [1.642, 8.491, 25.837], [1.647, 4.679, 24.317], [1.674, 7.393, 21.783], [8.331, 5.375, 17.909], [3.399, 0.844, 23.823], [9.948, 9.967, 19.992], [3.254, 0.81, 21.559], [5.143, 3.238, 25.838], [8.233, 8.753, 20.549], [1.273, 3.545, 17.671], [10.4, 3.563, 24.024], [8.64, 0.801, 25.78], [9.275, 2.075, 21.307], [1.653, 6.051, 25.787], [1.646, 9.93, 24.31], [8.246, 9.875, 16.435], [3.401, 6.094, 23.83], [3.395, 8.819, 24.028], [10.396, 6.09, 23.833], [8.649, 6.05, 25.788], [9.909, 4.308, 19.716], [7.09, 5.868, 21.653], [6.895, 0.841, 23.824], [5.148, 8.488, 25.836], [6.898, 7.342, 25.415], [6.657, 9.936, 19.741], [8.64, 10.006, 22.186], [10.397, 7.346, 25.412], [1.426, 1.924, 21.554], [4.477, 2.205, 20.968], [6.895, 2.093, 25.408], [8.649, 4.68, 24.315], [5.147, 6.048, 25.792], [5.223, 7.976, 18.666], [4.988, -0.328, 22.136], [5.504, 5.972, 14.797], [2.494, 3.005, 16.172], [2.632, 7.335, 17.916], [8.364, 4.782, 11.81], [7.951, 0.901, 14.569], [1.128, 2.809, 14.156], [9.171, 2.929, 14.132], [7.004, 2.438, 19.032], [3.748, 9.65, 15.252], [6.628, 7.389, 16.608], [2.672, 2.982, 18.92], [10.313, 4.276, 15.96], [1.99, 0.422, 13.96], [8.951, 0.399, 10.73], [6.456, 8.084, 13.962], [1.075, 9.345, 11.97], [4.732, 2.506, 17.748], [6.517, 7.797, 21.366], [8.639, 4.578, 22.218], [10.236, 2.215, 17.94], [3.616, 4.536, 20.754], [4.807, 1.546, 11.485], [9.03, 7.433, 15.273], [6.805, 1.607, 21.416], [0.897, 7.381, 20.088], [5.504, 10.511, 13.335], [1.445, 5.121, 22.002], [10.501, 10.102, 17.609], [10.221, 0.955, 12.785], [7.849, 9.869, 12.562]]}, "run_times": ["melt and quench of 2 cells with the learned potential PET-MAD, 64 runs (174 atoms): 2,699 to 5,147 s each on 4 vCPUs (AMD EPYC, Intel Xeon).", "r²SCAN relaxation, 128 runs (174 atoms): 419 to 4,135 s each on 16 vCPUs (AMD EPYC, Intel Xeon).", "a step, with no result as it stopped with an error, 8 runs: 7 to 9 s each on 16 vCPUs (AMD EPYC, Intel Xeon)."]}